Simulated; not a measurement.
{"formula": "Hf7B6C3", "space_group": "Cmmm", "property": "relaxed structure and formation energy", "method": {"name": "r²SCAN", "program": "dft", "known_error": "On alloys and other crystals with few anions or none in our tests, it missed measured formation enthalpies by 0.05 eV per atom and volumes by 1.5% on average. Its competing phases and elements may have used any of our builds. Put on one zero, their energies agreed within 0.13 meV per atom in nine of ten, but about one magnetic run in fifty ended in another state."}, "notes": ["A learned potential took the relaxation's first steps, and DFT finished it. No distortion of lower symmetry was looked for, except any that an order of spins or orbitals brings, so the crystal may be unstable against one.", "The values with spin–orbit coupling rest on a further run, with no atom moved. All the others leave it out.", "The hull is built from a list of measured and predicted phases of these elements, in the same method. Most of those were relaxed by a learned potential and then loosely by DFT, which in a few left the potential's cell as it was.", "In our tests the cohesive energies of 22 transition metals missed by 0.4 eV per atom on average, and a compound carries its elements' errors in proportion.", "The states at the Fermi level are averaged over about 0.1 eV.", "A label such as Hf1 counts that element's sites, in the structure's order.", "Our list of phases has no other structure of this formula, so none was compared."], "structure": {"cell": {"a": 3.201, "b": 34.505, "c": 3.39}, "sites": [["Hf", "2a", 0, 0, 0], ["Hf", "4i", 0, 0.132, 0], ["Hf", "4i", 0, 0.2897, 0], ["Hf", "4j", 0, 0.4355, 0.5], ["B", "4j", 0, 0.1839, 0.5], ["B", "4j", 0, 0.2368, 0.5], ["B", "4j", 0, 0.3431, 0.5], ["C", "2c", 0.5, 0, 0.5], ["C", "4i", 0, 0.0677, 0]], "relaxed_in": "r²SCAN", "before_relaxation": {"source": "a calculated one, made by putting other elements into a structure from the Materials Project or the Crystallography Open Database and relaxing it with the learned potential PET-OMat", "space_group": "Cmmm", "cell": {"a": 3.2, "b": 34.606, "c": 3.4}, "sites": [["Hf", "2a", 0, 0, 0], ["Hf", "4i", 0, 0.1317, 0], ["Hf", "4i", 0, 0.2896, 0], ["Hf", "4j", 0, 0.4356, 0.5], ["B", "4j", 0, 0.1838, 0.5], ["B", "4j", 0, 0.2369, 0.5], ["B", "4j", 0, 0.3429, 0.5], ["C", "2c", 0.5, 0, 0.5], ["C", "4i", 0, 0.0677, 0]]}}, "values": {"formation_energy_eV_per_atom": -0.993, "energy_above_hull_meV_per_atom": 41, "cohesive_energy_eV_per_atom": 7.53, "band_gap_eV": 0.0, "states_at_fermi_level_per_eV_per_atom": 0.19, "unenhanced_sommerfeld_coefficient_mJ_per_K2_per_mol_of_atoms": 0.45, "density_g_per_cm3": 11.98, "volume_Å3_per_atom": 11.7, "magnetic_order": "none", "formation_energy_with_spin_orbit_eV_per_atom": -0.994, "band_gap_with_spin_orbit_eV": 0.0, "states_at_fermi_level_with_spin_orbit_per_eV_per_atom": 0.2, "dimensions_of_bonding": 3, "is_polar": false, "nearest_neighbours_Å": {"B–B": 1.82, "Hf–C": 2.22, "Hf–B": 2.47}, "neighbours": {"Hf1": "6 C (4 at 2.33 and 2 at 2.34 Å) and 12 Hf (2 at 3.20, 8 at 3.22 and 2 at 3.39 Å) [HfC₆ octahedron, angles 87 to 93°]", "Hf2": "1 C at 2.22 Å, 6 B (2 at 2.47 and 4 at 2.48 Å) and 10 Hf at 3.14 to 3.39 Å", "Hf3": "12 B (2 at 2.49 and 10 at 2.50 Å) and 8 Hf at 3.14 to 3.39 Å", "Hf4": "5 C (1 at 2.22 and 4 at 2.33 Å), 1 B at 3.19 Å and 12 Hf at 3.20 to 3.39 Å", "B1 and B2": "3 B at 1.82 to 1.85 Å and 6 Hf at 2.47 to 2.50 Å", "B3": "2 B at 1.85 Å (120° apart) and 6 Hf (4 at 2.48 and 2 at 2.50 Å)", "C1 and C2": "6 Hf at 2.22 to 2.34 Å"}, "lowest_mixture_of_other_formulas": [{"formula": "HfB2", "space_group": "P6/mmm", "share_of_atoms": 0.562, "formation_energy_eV_per_atom": -1.07, "structure_is_from": "the Materials Project"}, {"formula": "Hf6C5", "space_group": "C2/m", "share_of_atoms": 0.229, "formation_energy_eV_per_atom": -1.04, "structure_is_from": "Alexandria"}, {"formula": "Hf3C2", "space_group": "Fddd", "share_of_atoms": 0.208, "formation_energy_eV_per_atom": -0.929, "structure_is_from": "Alexandria"}], "energy_above_that_mixture_meV_per_atom": 41}, "notes_on_the_results": {"notes": ["Through its 6 C, Hf1 shares edges with 12 Hf, and corners with 6 Hf (Hf–C–Hf 180°). Through its 1 C, Hf2 shares corners with 5 Hf (Hf–C–Hf 93 to 180°). Through its 5 C, Hf4 shares edges with 8 Hf, and corners with 9 Hf (Hf–C–Hf 93 to 180°). That count leaves out B.", "The formation energy is relative to hcp Hf, α-rhombohedral B and graphite.", "No lower state came from starting with parallel spins.", "Its electrons could fill whole bands, but these overlap the next by at least 1.87 eV."]}, "run_times": {"relaxation_and_ground_state": ["The learned potential PET-MAD, first guess at the structure, which DFT may not use (16 atoms): 8 s on 4 vCPUs (Intel Xeon).", "r²SCAN single point, 2 runs (16 atoms): 23 s (180 k-points, light settings) and 33 s (100 k-points, spin-polarised) on 4 vCPUs (AMD EPYC).", "r²SCAN single point, 3 runs (16 atoms): from 12 s to 19 s (both of those: 180 k-points, spin-polarised, light settings) on 16 vCPUs (AMD EPYC), summing to 49 s.", "r²SCAN relaxation (16 atoms, 432 k-points, 5 steps): 21 s on 16 vCPUs (AMD EPYC).", "r²SCAN single point with band energies (16 atoms, 480 k-points, bands at 288 k-points): 26 s on 16 vCPUs (AMD EPYC).", "r²SCAN single point with density of states (16 atoms, 135 k-points, 1,080-point k-mesh for the density of states): 12 s on 16 vCPUs (AMD EPYC).", "r²SCAN+SOC single point with density of states (16 atoms, 135 k-points, 1,080-point k-mesh for the density of states): 63 s on 16 vCPUs (AMD EPYC).", "Together these used 50 vCPU-minutes."]}}